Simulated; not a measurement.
{"formula": "K2Ti(O2)F4·H2O", "space_group": "P2_1/c", "property": "effective masses", "method": {"name": "r²SCAN without spin–orbit coupling or phonons, as the bare bands' conductivity masses, averaged over each edge's carriers at 300 K", "program": "The DFT code and BoltzTraP2 26.3.1"}, "notes": ["A carrier's mass is the harmonic mean over directions.", "The distance to the next band is the least at one k-point, among the states within 0.1 eV of the edge.", "A density-of-states mass gives the effective density of states at 300 K, and can lie under the conductivity mass where a band isn't parabolic.", "Values are capped at 50 mₑ. A heavier mass is only rough, and the interpolation's noise can make it far too light.", "Coordinates of k are in the reciprocal axes of the conventional cell.", "The remaining notes are on the crystal's structure and ground state.", "In a wide-gap oxide of Ti, V, Nb, Ta, Mo or W, the gap in r²SCAN is typically 0 to 15% below the measured edge of absorption, by our tests."], "caution": "Some of these results are doubtful; see the notes after them.", "structure": {"cell": {"a": 5.976, "b": 14.224, "c": 8.445, "beta": 119.38}, "sites": [["K", "4e", 0.1932, 0.2124, 0.2887], ["K", "4e", 0.2367, 0.589, 0.7948], ["Ti", "4e", 0.4345, 0.598, 0.3664], ["O", "4e", 0.1634, 0.1318, 0.5924], ["O", "4e", 0.3319, 0.7181, 0.265], ["O", "4e", 0.3369, 0.7089, 0.4383], ["H", "4e", 0.0553, 0.0931, 0.4876], ["H", "4e", 0.2671, 0.0882, 0.6893], ["F", "4e", 0.0944, 0.5474, 0.2383], ["F", "4e", 0.2116, 0.1251, -0.0007], ["F", "4e", 0.4586, 0.5473, 0.5996], ["F", "4e", 0.4734, 0.5731, 0.1553]], "relaxed_in": "r²SCAN", "starting_structure": "a measured one from the Crystallography Open Database"}, "values": {"electron_mass_mₑ": "over 50", "electron_masses_by_direction_mₑ": {"along b": "over 50", "at 2° from the normal to the bc plane": "over 50", "at 2° from c": "over 50"}, "electron_density_of_states_mass_mₑ": 28, "effective_density_of_conduction_states_at_300_K_per_cm3": 3.8e+21, "conduction_bottom_at": "near k = (0.28, 0, −0.33)", "distance_to_the_next_conduction_band_eV": 0.0, "hole_mass_mₑ": 11, "hole_masses_by_direction_mₑ": {"at 2° from c": 6.4, "at 2° from the normal to the bc plane": 9.6, "along b": "over 50"}, "hole_density_of_states_mass_mₑ": 11, "effective_density_of_valence_states_at_300_K_per_cm3": 9.6e+20, "valence_top_at": "Γ", "distance_to_the_next_valence_band_eV": 0.0}, "ground_state": {"method": "r²SCAN", "program": "dft", "energy_above_hull_meV_per_atom": 66, "magnetic_order": "none"}, "notes_on_the_results": {"notes": ["Electrons, whose edge lies at a point near k = (0.28, 0, −0.33): 67 mₑ along b, 82 at 2° from the normal to the bc plane and 220 at 2° from c, with a harmonic mean of 95. Their density-of-states mass, with all bands and valleys, is 28.4 mₑ. At the edge's own wavevector, the next band lies 0.03 eV higher. Among the states within 0.1 eV of the edge, that vertical distance falls to zero.", "Holes, whose edge lies at Γ: 6.39 mₑ at 2° from c, 9.55 at 2° from the normal to the bc plane and over 5200 along b, with a harmonic mean of 11.5. Their density-of-states mass, with all bands and valleys, is 11.3 mₑ. Two bands meet at the edge, to within 5 meV."], "on_the_method": {"known_error": "We have no test on bands as narrow as its electrons' and holes', whose masses depend strongly on the functional, and whose real carriers often hop as small polarons."}}, "run_times": {"this_property": ["r²SCAN single point with band energies, 6 runs (48 atoms, 18 k-points): from 6 s (bands at 1 k-point) to 2.1 min (bands at 320 k-points) on 16 vCPUs (AMD EPYC), summing to 5.4 min.", "BoltzTraP2, band interpolation and Boltzmann transport (48 atoms, 12 bands, 135 irreducible k-points): 3 s on 4 vCPUs (AMD EPYC).", "Together these used 86 vCPU-minutes."]}}